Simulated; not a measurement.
{"formula": "Rb2KScF6", "space_group": "I4/m", "property": "lattice thermal conductivity", "of": {"temperature_K": 600}, "method": {"name": "the phonons' Boltzmann equation by relaxation times, with three-phonon and isotope scattering, and wave-like tunnelling between branches, on forces from r²SCAN", "program": "The DFT code and phono3py 4.13, with our own scripts for the force constants", "known_error": "In our tests near 300 K, some in PBEsol, crystals that were too anharmonic for this method or had imaginary modes came out at 0.3 to 4 times the measured value."}, "notes": ["An element's sites are numbered in the order in which the structure lists them.", "Wavevectors q are in the reciprocal axes of the conventional cell.", "The remaining notes are on the crystal's structure and ground state.", "The gap of a halide in r²SCAN is typically 25 to 35% too narrow, by our tests."], "caution": "Some of these results are doubtful; see the notes after them.", "values": {"conductivity_W_per_m_K": null}, "structure": {"cell": {"a": 6.298, "c": 9.151}, "sites": [["Rb", "4d", 0, 0.5, 0.25], ["K", "2a", 0, 0, 0], ["Sc", "2b", 0, 0, 0.5], ["F", "4e", 0, 0, 0.2789], ["F", "8h", 0.2239, 0.3379, 0]], "relaxed_in": "r²SCAN", "starting_structure": "a measured one from the Crystallography Open Database"}, "ground_state": {"method": "r²SCAN", "program": "dft", "energy_above_hull_meV_per_atom": 0, "magnetic_order": "none"}, "notes_on_the_results": {"notes": ["The conductivity isn't settled, since the fitted force constants give imaginary phonons, among them a long sound wave of 8i cm⁻¹ at q = (1/9, 1/9, 0) (in the Brillouin zone of I4/m), with 51% of its kinetic energy on F (26% on F1 and 25% on F2) and 38% on Rb, which may be the fit's error or a real instability.", "With the imaginary modes simply left out, phono3py gives 0.55 W/(m K) at 600 K, as a mean over directions, with principal values from 0.54 to 0.57. That is by relaxation times and tunnelling, and without four-phonon scattering. It may be far off, and counts as no value. In our test in DFT, five real crystals with modes of up to 110i cm⁻¹ came out at 0.3 to 1.9 times their measured conductivities.", "Its harmonic spectrum, by frozen waves, leaves it unsettled whether any mode is imaginary. The lowest came out at 6i cm⁻¹ at q = (0, 0, 1/4)."]}, "run_times": {"this_property": ["Drawing of randomly displaced supercells: 2 s on 4 vCPUs (AMD EPYC).", "r²SCAN single point, 118 runs: from 7 s (30 atoms, 4 k-points) to 30 s (40 atoms, 2×2×2 k-mesh) on 4 vCPUs (AMD EPYC), summing to 35 min.", "r²SCAN single point, 14 runs: from 9 s (30 atoms, 18 k-points) to 17 s (50 atoms, 2×2×2 k-mesh) on 16 vCPUs (AMD EPYC), summing to 2.8 min.", "r²SCAN DFPT permittivity and Born charges with their ground state (10 atoms, 4×4×4 k-mesh, further k-points of its own for the field's response): 8 s on 16 vCPUs (AMD EPYC).", "phono3py, harmonic phonons, after a fit of force constants to given forces (10 atoms, 810 q-points): 29 s on 16 vCPUs (Intel Xeon).", "phono3py, phonon Boltzmann transport by relaxation times with three-phonon scattering, after a fit of force constants to given forces (10 atoms, 810 q-points): 95 s on 16 vCPUs (AMD EPYC).", "Together these used 3.7 vCPU-hours."]}}